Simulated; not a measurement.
{"formula": "AgNi(O2)2", "space_group": "P-1", "property": "orbital make-up of the electronic states", "method": {"name": "r²SCAN+U (U = 2.4 eV on Ni), with Löwdin's projections of the states", "program": "our DFT code", "known_error": "In our tests on eleven compounds of Cr to Ni, VASP's U, which acts on other orbitals than our DFT code's, gave the d states 1 to 9 points more of the valence edge, in one made the lowest empty state another band's, and moved the d states' centre up by up to 0.4 eV and the anion's p down by up to 0.6 in the five where those were compared, while another choice of orbitals often changes a share by 10 to 60% of itself."}, "notes": ["Our DFT code projects the states on free atoms' orbitals, made orthogonal by Löwdin's method, and our own script averages over energy, so counts and shares are approximate.", "A shell's centre is the mean energy of the middle 80% of its filled states, over all its element's atoms, and its marks are the means around their 10% and 90% points. Its count includes its share of the bonds, so a formally empty shell has one too.", "What a shell has below the lowest energy that is counted, as in the 2s bands of N, O and F, is left out, so its count can be short.", "Energies are from the Fermi level, and states are counted down to −12 eV. A shell may have gaps between its marks, so its centre is a mean and needn't be a level. Weight in a distant band can pull a mark far out, and the centre too.", "The U lowers the filled states of the shell that it acts on and raises the empty ones, so these figures depend on its size.", "Densities of states are of both spins, and are converged to about 5%, except beside narrow peaks and in dips. Those at the Fermi level are averaged over about 0.1 eV, so beside a steep edge they take in its tail.", "The rest of the states lies in shells that aren't named, such as most elements' outer s, or in no orbital, as between the atoms. Most metals' empty p shells aren't projected on, so their neighbours' counts and shares take in part of that weight.", "The remaining notes are on the crystal's structure and ground state.", "r²SCAN+U can choose the wrong magnetic order, or give one to a crystal that really has none."], "caution": "The crystal's structure or ground state is in some doubt; see the notes after the results.", "values": {"filled_shells": {"Ag 4d": {"electrons_per_atom": 9.6, "centre_eV": -3.35, "lower_mark_eV": -5.5, "upper_mark_eV": -1.5}, "Ni 3d": {"electrons_per_atom": 8.2, "centre_eV": -3.94, "lower_mark_eV": -6.5, "upper_mark_eV": -2.5}, "O 2p": {"electrons_per_atom": 4.5, "centre_eV": -5.03, "lower_mark_eV": -8.1, "upper_mark_eV": -1.1}}, "states_at_the_fermi_level_per_eV_per_atom": 0.28, "mean_states_per_eV_per_atom_in_ranges_from_the_fermi_level": {"−1.5 to 0 eV": 0.47, "−0.3 to 0 eV": 0.3, "0 to 0.3 eV": 0.3, "0 to 1.5 eV": 0.11}, "shares_at_the_fermi_level_percent": {"O 2p": 60, "Ag 4d": 32, "Ni 3d": 5, "the rest": 3}, "states_at_the_fermi_level_per_eV_per_atom_of_its_element": {"Ag 4d": 0.54, "Ni 3d": 0.081, "O 2p": 0.26}}, "structure": {"cell": {"a": 4.973, "b": 4.996, "c": 5.866, "alpha": 74.03, "beta": 67.68, "gamma": 89.39}, "sites": [["Ag", "2i", 0.0975, 0.3727, 0.2441], ["Ni", "2i", 0.4054, 0.1205, 0.7474], ["O", "2i", 0.0221, 0.2178, 0.7178], ["O", "2i", 0.2326, 0.9809, 0.1492], ["O", "2i", 0.3702, 0.7521, 0.6484], ["O", "2i", 0.4709, 0.5102, 0.7756]], "relaxed_in": "r²SCAN+U (U = 2.4 eV on Ni)", "starting_structure": "a calculated one from the Alexandria database"}, "ground_state": {"method": "r²SCAN+U", "program": "our DFT code", "energy_above_hull_meV_per_atom": 158, "magnetic_order": "antiferromagnetic"}, "notes_on_the_results": {"notes": ["Within 1.5 eV of the Fermi level the density of states, per eV and atom and averaged over about 0.1 eV, is highest (0.66) at −1.15 eV. Within 1.5 eV of the Fermi level it is lowest (0.000) at the upper end of that range.", "The remaining notes are on the crystal's structure and ground state.", "The electrons with a U may settle in several states, and this is the lowest that a search found in this cell.", "The crystal comes out as a metal with its U, which suits insulators: a U favours moments, and an order of charges or orbitals that would open a gap can be missed."]}, "run_times": {"this_property": ["Our DFT code, r²SCAN+U single point with density of states, 2 runs (12 atoms, 2,548-point k-mesh for the density of states, spin-polarised): 5.7 min (448 k-points) and 10 min (1,452 k-points) on 16 vCPUs (AMD EPYC)."]}}